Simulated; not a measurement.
{"formula": "FeIr4Zn2Ge", "space_group": "P4/mmm", "property": "electric field gradients and quadrupole couplings", "method": {"name": "r²SCAN", "program": "dft", "known_error": "These runs use the DFT code's usual PAW data, as the ground state did."}, "notes": ["The gradients are for atoms at rest. Vzz is the tensor's principal value of largest size. A coupling is the size of eQVzz/h, for the isotope's tabulated quadrupole moment Q (Stone, IAEA, INDC(NDS)-0833, 2021). A site's number counts its element's sites in the structure's order.", "Spin–orbit coupling is left out, which can move the gradients at and beside Ir. In our tests it moved some heavy elements' by next to nothing, and Bi's in Bi₂Se₃ by over half.", "The gradients are those of the magnetic state, whose order, uneven filling of the orbitals or slight distortion can give a site a gradient or an asymmetry that the structure's symmetry forbids. Where it makes a site's atoms differ, the largest is given. An NQR line leaves out the hyperfine field of that order, which would split it.", "The remaining notes are on the crystal's structure and ground state.", "r²SCAN puts the magnetic metals Cr, Fe and Co too low in energy beside many of their compounds, so one that has been made can seem unstable, most of all where that element is among its competing phases.", "r²SCAN can give a metal moments that are too large, or that the real one lacks, and can choose the wrong order."], "caution": "Some of these results are doubtful; see the notes after them.", "values": {"sites": {"Fe": {"Vzz_1e21_V_per_m2": 0.95, "asymmetry": 0.0}, "Ir": {"Vzz_1e21_V_per_m2": 4.67, "asymmetry": 0.55, "Vzz_axis": "at right angles to c", "isotope": "191Ir", "quadrupole_coupling_size_MHz": 92.1, "highest_NQR_line_MHz": 48.3}, "Zn1": {"Vzz_1e21_V_per_m2": -2.63, "asymmetry": 0.0, "isotope": "67Zn", "quadrupole_coupling_size_MHz": 7.75, "highest_NQR_line_MHz": 2.33}, "Zn2": {"Vzz_1e21_V_per_m2": 2.8, "asymmetry": 0.0, "isotope": "67Zn", "quadrupole_coupling_size_MHz": 8.26, "highest_NQR_line_MHz": 2.48}, "Ge": {"Vzz_1e21_V_per_m2": 0.16, "asymmetry": 0.0, "isotope": "73Ge", "quadrupole_coupling_size_MHz": 0.779, "highest_NQR_line_MHz": 0.13}}}, "structure": {"cell": {"a": 4.252, "c": 6.007}, "sites": [["Fe", "1a", 0, 0, 0], ["Ir", "4i", 0, 0.5, 0.2536], ["Zn", "1b", 0, 0, 0.5], ["Zn", "1c", 0.5, 0.5, 0], ["Ge", "1d", 0.5, 0.5, 0.5]], "relaxed_in": "r²SCAN", "starting_structure": "a calculated one from the Open Quantum Materials Database"}, "ground_state": {"method": "r²SCAN", "program": "dft", "energy_above_hull_meV_per_atom": 7, "magnetic_order": "ferromagnetic"}, "notes_on_the_results": {"notes": ["By Löwdin's projections in the DFT code, Ir's d orbitals hold 8.30 electrons, and dxy + dx²−y² − (dxz + dyz)/2 − dz² is +0.02, with z along the axis of Vzz. These counts move charge from anions to cations, so they compare only between sites with like neighbours, and to about 0.03 electron. A positive imbalance makes Vzz more positive, but uneven p orbitals, which aren't counted, often outweigh it.", "The gradient at Ir is less sure than the known error says.", "At Fe, Zn1, Zn2 and Ge, a coarser mesh of k-points may change the gradient by up to a quarter, or by 0.04 × 10²¹ V/m² where it is small."]}, "run_times": {"this_property": ["r²SCAN single point with electric field gradients (8 atoms, 3,528 k-points, spin-polarised): 95 s on 16 vCPUs (Intel Xeon).", "r²SCAN single point with electric field gradients on a coarser k-mesh as a check (8 atoms, 1,694 k-points, spin-polarised): 64 s on 4 vCPUs (Intel Xeon).", "r²SCAN single point (8 atoms, 1,024 k-points, spin-polarised): 85 s on 4 vCPUs (AMD EPYC).", "Together these used 35 vCPU-minutes."]}}